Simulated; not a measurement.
{"formula": "BiPO4", "space_group": "P3_121", "property": "piezoelectric response", "method": {"name": "r²SCAN, from the Berry phases and stresses of strained cells, the Born charges and the vibrations at Γ, at 0 K", "program": "dft", "known_error": "In our tests of r²SCAN on three crystals like wurtzite, d₃₃ was 2 to 20% from the measured one, and a soft crystal's coefficients, or those whose electrons' and atoms' parts largely cancel, can be much further off."}, "notes": ["The coefficients are the independent ones of one domain, in Voigt's notation, with x along a and y in the plane of a and b. e is for a held strain, and d for a free crystal. Both change sign in the inverted crystal.", "The values leave out spin–orbit coupling.", "The remaining notes are on the crystal's structure and ground state.", "A real form can lie above another if it is made at high pressure or temperature. DFT can also misrank two forms, as r²SCAN puts rutile above anatase, and hcp Co above bcc.", "With spin–orbit coupling a gap in r²SCAN is usually too narrow, so it needn't be nearer the real one than the gap without."], "caution": "The crystal's structure or ground state is in some doubt; see the notes after the results.", "values": {"largest_longitudinal_e_C_per_m2": 1.45, "largest_longitudinal_d_pC_per_N": 20.6, "largest_shear_d_pC_per_N": 41.5, "size_of_hydrostatic_d_pC_per_N": 0.0, "largest_longitudinal_g_mV_m_per_N": 82.6, "largest_thickness_coupling_k2_percent": 9.3, "largest_shear_thickness_coupling_k2_percent": 23.7, "largest_clamped_film_e31f_C_per_m2": 1.93, "largest_harvesting_figure_GPa": 17.9, "e_C_per_m2": {"e11": -1.45, "e14": -0.04}, "d_pC_per_N": {"d11": -20.6, "d14": -8.2}, "elastic_constants_GPa": {"C11": 108, "C12": 35.3, "C13": 29.0, "C33": 191, "C44": 39.2, "C14": -6.8}}, "structure": {"cell": {"a": 7.004, "c": 6.473}, "sites": [["Bi", "3a", 0.4847, 0, "1/3"], ["P", "3b", 0.4388, 0, "5/6"], ["O", "6c", 0.1231, 0.6237, 0.3268], ["O", "6c", 0.158, 0.3931, 0.0382]], "relaxed_in": "r²SCAN", "starting_structure": "a calculated one from the Materials Project"}, "ground_state": {"method": "r²SCAN", "program": "dft", "energy_above_hull_meV_per_atom": 10, "magnetic_order": "none"}, "notes_on_the_results": {"notes": ["The longitudinal e is largest in size along a, at −1.45 C/m². Of that, −0.08 comes from the electrons with the atoms held, and −1.37 from the atoms' shifts, to which the vibration at 102 cm⁻¹ (56% O, 30% Bi and 14% P, by kinetic energy) gives −0.86.", "A plate's most nearly longitudinal thickness vibration has a coupling k² of up to 9.3%, with the plate's normal along a. Along it, the static permittivity with the cell held is 21.4, and the stiffness against stretching is 108 GPa. A shear thickness vibration's k² is up to 23.7%, with the normal along (x, y, z) = (0.00, 0.99, 0.11). Its motion is along (x, y, z) = (1.00, 0.00, 0.00), with an e of 1.44 C/m² in size and a stiffness at zero field of 35.1 GPa. The static permittivity along that normal is 21.3.", "In a film that its substrate holds in the plane, the transverse coefficient e₃₁,f, which is the charge on its faces for a stretch in the plane, is up to 1.93 C/m² in size, with the film's normal along a. With that normal, e₃₁,f is +1.93 C/m² for a stretch along (x, y, z) = (0.00, 1.00, −0.08), against +0.38 for one across that. Of the +1.93, +0.12 comes from the electrons with the atoms held, and +1.81 from the atoms' shifts, to which the vibration at 102 cm⁻¹ (56% O, 30% Bi and 14% P, by kinetic energy) gives +1.15. The harvesting figure e₃₁,f²/ε is up to 17.9 GPa, with the normal along a, where the film's relative permittivity is 23.5.", "In size, the largest longitudinal d is 20.6 pC/N, along a. The largest voltage coefficient g of a plate with electrodes on its faces, which is d over the free crystal's permittivity, both along its normal, is 82.6 mV m/N, along a. The largest shear coefficient of any cut is 41.5 pC/N in size, with the field along (x, y, z) = (0.00, 0.99, 0.10), and the shear in a plane that contains the field. The crystal isn't polar, so an equal pressure on all sides gives no polarisation.", "The remaining notes are on the crystal's structure and ground state.", "The crystal lies 10 meV per atom above another structure of this formula, one from the Materials Project in space group P2_1/c.", "Without spin–orbit coupling, a wide gap in r²SCAN of an oxide of Bi is typically within about 10% of the measured edge of absorption."]}, "run_times": {"this_property": ["r²SCAN DFPT Γ-point phonons, permittivity and Born charges with their ground state (18 atoms, 48 k-points, further k-points of its own for the field's response): 47 s on 16 vCPUs (AMD EPYC).", "r²SCAN single point with Berry-phase polarisation, 5 runs (18 atoms, 4×4×4 k-mesh): 15 to 21 s each on 4 vCPUs (AMD EPYC), summing to 96 s.", "Together these used 19 vCPU-minutes."]}}